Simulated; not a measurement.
{"formula": "C10H12O4N2", "space_group": "P-1", "property": "band gap", "method": {"name": "HSE06, without phonons or spin–orbit coupling, but for the values that name the coupling", "program": "dft", "known_error": "In our tests on crystals of molecules or rare-gas atoms, HSE06's gap was 2 to 4.6 eV narrower than our G₀W₀'s and 3.8 narrower than one measured band gap, though 0.3 above one edge of absorption."}, "notes": ["HSE06's band edges were sought on its k-mesh, at points where the ground state's bands lie at or near their edges, and where its own levels pointed to a narrower gap. So a place that symmetry doesn't fix is usually taken from those bands, and is only rough.", "Coordinates of k are in the reciprocal axes of the conventional cell."], "values": {"band_gap_eV": 5.21, "gap_type": "indirect, but nearly direct", "valence_top_at": "zone-boundary point k = (0.5, 0, 0.5)", "conduction_bottom_at": "near k = (0.36, 0.09, 0.28)", "least_direct_gap_eV": 5.22, "least_direct_gap_at": "zone-boundary point k = (0.5, 0, 0.5)", "band_gap_with_spin_orbit_eV": 5.21}, "structure": {"cell": {"a": 4.862, "b": 6.234, "c": 7.993, "alpha": 82.6, "beta": 80.4, "gamma": 89.22}, "sites": [["C", "2i", 0.0203, 0.1946, 0.1224], ["C", "2i", 0.0732, 0.2978, 0.5784], ["C", "2i", 0.16, 0.5936, 0.3489], ["C", "2i", 0.1617, 0.0838, 0.66], ["C", "2i", 0.2327, 0.3936, 0.4267], ["H", "2i", 0.2292, -0.0246, 0.5638], ["H", "2i", 0.2367, 0.4287, 0.9586], ["H", "2i", 0.2844, 0.6655, 0.2303], ["H", "2i", 0.334, 0.1024, 0.7293], ["H", "2i", 0.4155, 0.3122, 0.3678], ["H", "2i", 0.4384, 0.2297, 0.0514], ["O", "2i", 0.0724, 0.013, 0.2218], ["O", "2i", 0.215, 0.7283, 0.8743], ["N", "2i", 0.2509, 0.2757, 0.0192]], "relaxed_in": "r²SCAN+rVV10", "starting_structure": "a measured one from the Crystallography Open Database"}, "ground_state": {"method": "r²SCAN+rVV10", "program": "dft", "energy_above_hull_meV_per_atom": 154, "band_gap_eV": 4.4, "magnetic_order": "none"}, "notes_on_the_results": {"notes": ["At their nearest, the two edges' k-points lie 0.26 Å⁻¹ apart.", "Spin–orbit coupling doesn't change the gap in r²SCAN on this structure, and so is taken not to change HSE06's.", "The remaining notes are on the crystal's structure and ground state.", "Its volume ends 8% smaller than in the measured structure from which it began. The calculation leaves out thermal and zero-point expansion."]}, "run_times": {"this_property": ["HSE06 single point with band energies (28 atoms, 24 k-points, bands at 6 k-points): 13 s on 16 vCPUs (AMD EPYC).", "r²SCAN single point (28 atoms, 40 k-points): 11 s on 4 vCPUs (AMD EPYC).", "r²SCAN single point (28 atoms, 168 k-points): 11 s on 16 vCPUs (AMD EPYC).", "r²SCAN single point with band energies, 2 runs (28 atoms, 40 k-points): 8 s (bands at 22 k-points) and 11 s (bands at 154 k-points) on 16 vCPUs (AMD EPYC).", "r²SCAN+SOC single point with band energies (28 atoms, 40 k-points, with a search for the band edges over many further k-points): 12 s on 16 vCPUs (AMD EPYC).", "Together these used 15 vCPU-minutes.", "Of these, the runs added for a study of the band edges with spin–orbit coupling (methods run: r²SCAN, r²SCAN+SOC) used 12 vCPU-minutes.", "A calculation may also rest on runs that weren't added for it."]}}